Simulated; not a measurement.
{"formula": "Nb3VS6", "space_group": "P6_322", "property": "vacancy", "of": {"defect": "V vacancy", "charge": 0}, "method": {"name": "r²SCAN supercell, relaxed in a fixed cell", "program": "dft", "known_error": "In 25 pure metals the vacancy's energy was 0.3 eV from the measured one on average and up to 1.1 eV off; no alloy or metallic compound was checked, and of magnetic compounds only two oxides, whose O vacancies were 0.3 and 0.9 eV too high."}, "notes": ["The remaining notes are on the crystal's structure and ground state.", "r²SCAN can give a metal moments that are too large, or that the real one lacks, and can choose the wrong order."], "caution": "The crystal's structure or ground state is in some doubt; see the notes after the results.", "structure": {"cell": {"a": 5.8, "c": 12.218}, "sites": [["Nb", "2a", 0, 0, 0], ["Nb", "4f", "1/3", "2/3", 0.5024], ["V", "2c", "1/3", "2/3", 0.25], ["S", "12i", 0.0032, 0.3346, 0.372]], "relaxed_in": "r²SCAN", "starting_structure": "a calculated one from the Materials Project"}, "values": {"formation_energy_with_its_atom_put_in_its_element_eV": null, "element_as": null, "change_of_net_moment_muB": null}, "ground_state": {"method": "r²SCAN", "program": "dft", "energy_above_hull_meV_per_atom": 0, "magnetic_order": "antiferromagnetic", "kind_of_order_is_decided_in_this_method": false}, "notes_on_the_results": {"notes": ["Its energy isn't settled. It seems to shift the Fermi level of so small a supercell, which can make its energy far too high. In a supercell of 60 atoms that repeats every 10.0 Å, the calculation gave 2.85 eV for the vacancy, against bcc V (space group Im-3m). The cell's net moment changed by 1.77 μB. A lone vacancy's energy in this crystal may be very different, so nothing here counts as a value. A learned potential (PET-OMat) gave DFT its first guess.", "The remaining notes are on the crystal's structure and ground state.", "The magnetic order is undecided, since the lowest states are too close to rank with confidence.", "The ground state's bands, in r²SCAN, touch or overlap only slightly, and that functional can close a real gap."]}, "run_times": {"this_property": ["The learned potential PET-OMat, relaxations of a supercell with a vacancy (59 atoms, 1 defect position): 18 s on 16 vCPUs (Intel Xeon).", "r²SCAN relaxation in a fixed cell, 2 runs (3×3×3 k-mesh, spin-polarised): 62 s (60 atoms, 5 steps) and 64 s (59 atoms, 4 steps) on 16 vCPUs (AMD EPYC).", "r²SCAN single point, 3 runs (spin-polarised): from 29 s (59 atoms, 3×3×3 k-mesh) to 2.2 min (59 atoms, 180 k-points) on 16 vCPUs (AMD EPYC), summing to 3.4 min.", "r²SCAN single point (20 atoms, 81 k-points, spin-polarised): 42 s on 4 vCPUs (AMD EPYC).", "Together these used 95 vCPU-minutes.", "Its runs, timed or not, include those on the perfect crystal, but not any shared ones behind its element's energy."]}}